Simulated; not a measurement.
{"formula": "SrGa4S7", "space_group": "Pmn2_1", "property": "relaxed structure and formation energy", "method": {"name": "r²SCAN", "program": "dft", "known_error": "On compounds other than oxides and halides in our tests, it missed measured formation enthalpies by 0.06 eV per atom and volumes by 1.6% on average. Its competing phases and elements may have used one too. Put on one zero, their energies agreed within 0.13 meV per atom in nine of ten, but about one magnetic run in fifty ended in another state."}, "notes": ["A learned potential took the relaxation's first steps, and DFT finished it. No distortion of lower symmetry was looked for, except any that an order of spins or orbitals brings, so the crystal may be unstable against one.", "The hull is built from a list of measured and predicted phases of these elements, in the same method. Most of those were relaxed by a learned potential and then loosely by DFT, which in a few left the potential's cell as it was.", "A label such as Ga1 counts that element's sites, in the structure's order.", "Our list of phases has no other structure of this formula, so none was compared.", "The gap in r²SCAN is typically 20 to 30% too narrow, by our tests."], "values": {"formation_energy_eV_per_atom": -1.105, "energy_above_hull_meV_per_atom": 37, "cohesive_energy_eV_per_atom": 3.92, "band_gap_eV": 3.15, "gap_is_direct": false, "least_direct_gap_eV": 3.16, "density_g_per_cm3": 3.52, "volume_Å3_per_atom": 23.23, "magnetic_order": "none", "dimensions_of_bonding": 3, "is_polar": true, "nearest_neighbours_Å": {"Ga–S": 2.24, "Sr–S": 3.11}, "neighbours": {"Sr": "8 S (5 at 3.11 to 3.27 and 3 at 3.73 to 3.74 Å) [4 more S at 4.07 to 4.09 Å]", "Ga1 and Ga2": "4 S at 2.24 to 2.33 Å [GaS₄ tetrahedron, angles 102 to 128°]", "S1": "2 Ga at 2.26 Å (105° apart) and 2 Sr at 3.11 and 3.73 Å", "S2 and S3": "2 Ga at 2.24 to 2.27 Å (106 to 108° apart) and 1 Sr at 3.13 to 3.27 Å", "S4": "3 Ga (2 at 2.32 and 1 at 2.33 Å) and 1 Sr at 3.74 Å"}, "shortest_distances_of_other_pairs_Å": {"Ga–Ga": 3.58, "Sr–Ga": 3.85}, "lowest_mixture_of_other_formulas": [{"formula": "SrGa2S4", "space_group": "Fddd", "share_of_atoms": 0.583, "formation_energy_eV_per_atom": -1.379, "structure_is_from": "the Materials Project"}, {"formula": "Ga2S3", "space_group": "Cc", "share_of_atoms": 0.417, "formation_energy_eV_per_atom": -0.813, "structure_is_from": "the Materials Project"}], "energy_above_that_mixture_meV_per_atom": 37}, "structure": {"cell": {"a": 14.914, "b": 6.259, "c": 5.973}, "sites": [["Sr", "2a", 0, 0.1143, 0], ["Ga", "4b", 0.1202, 0.6623, 0.3184], ["Ga", "4b", 0.2485, 0.179, 0.3318], ["S", "2a", 0, 0.8493, 0.4411], ["S", "4b", 0.1141, 0.3153, 0.4182], ["S", "4b", 0.1168, 0.7036, 0.9401], ["S", "4b", 0.2484, 0.1774, 0.941]], "relaxed_in": "r²SCAN", "before_relaxation": {"source": "a calculated one from the Alexandria database", "space_group": "Pmn2_1", "cell": {"a": 15.073, "b": 6.332, "c": 6.082}, "sites": [["Sr", "2a", 0, 0.108, 0], ["Ga", "4b", 0.1206, 0.6598, 0.2898], ["Ga", "4b", 0.2493, 0.1753, 0.3038], ["S", "2a", 0, 0.8406, 0.419], ["S", "4b", 0.1149, 0.3126, 0.3869], ["S", "4b", 0.1161, 0.7107, 0.9158], ["S", "4b", 0.2489, 0.1797, 0.9151]]}}, "notes_on_the_results": {"notes": ["Through its 8 S, Sr shares edges with 6 Ga, and corners with 2 Sr and 6 Ga. Through its 4 S, Ga1 shares an edge with 1 Sr, and corners with 3 Sr and 5 Ga (Ga–S–Ga 105 to 108°). Through its 4 S, Ga2 shares edges with 2 Sr, and corners with 6 Ga (Ga–S–Ga 106 to 108°).", "The formation energy is relative to fcc Sr (ferromagnetic in r²SCAN, unlike the real metal; the moments lower that metal by about 8 meV per Sr atom), α-Ga and orthorhombic S₈.", "The relaxed crystal is itself among the listed phases, one built by analogy with a form of BaGa₄S₇.", "No moments survive from a start with parallel spins.", "The band gap is indirect, from a point near k = (0.33, 0, 0) to Γ. At their nearest, the two edges' k-points lie 0.14 Å⁻¹ apart. The least direct gap lies at Γ. Here k is in the reciprocal axes of the conventional cell."]}, "run_times": {"relaxation_and_ground_state": ["The learned potential PET-MAD, first guess at the structure, which DFT may not use (24 atoms): 10 s on 4 vCPUs (Intel Xeon).", "r²SCAN single point (24 atoms, 18 k-points, spin-polarised): 55 s on 4 vCPUs (Intel Xeon).", "r²SCAN single point (24 atoms, 80 k-points): 21 s on 16 vCPUs (AMD EPYC).", "r²SCAN relaxation (24 atoms, 18 k-points, 6 steps): 19 s on 16 vCPUs (AMD EPYC).", "r²SCAN single point with band energies (24 atoms, 18 k-points, bands at 48 k-points): 29 s on 16 vCPUs (AMD EPYC).", "r²SCAN single point with band energies, 2 runs (24 atoms, 18 k-points): 35 s (bands at 7 k-points) and 36 s (bands at 8 k-points) on 4 vCPUs (AMD EPYC).", "Together these used 27 vCPU-minutes."]}}